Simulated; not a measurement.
{"formula": "La3BiO6", "space_group": "R-3", "property": "infrared spectrum", "method": {"name": "r²SCAN, from the harmonic vibrations at Γ and the Born charges", "program": "dft", "known_error": "In our tests of r²SCAN on 200 measured infrared and Raman lines of 41 crystals, half of the frequencies were within 1.6% and nine in ten within 7%, soft ones worst, but no intensity was compared with a measurement."}, "notes": ["By symmetry, the optical modes are 9Ag + 9Eg, seen in Raman spectra alone; and 10Au + 10Eu, seen in infrared spectra alone.", "Only a few kinds of bond are examined in naming a mode's motion, so it may also stretch others.", "The lines are at their harmonic, transverse frequencies. Stability away from Γ wasn't calculated. Intensities are areas, averaged over directions and for a mole of the formula as it's written. A relative one has the largest as 100, and is null where symmetry forbids the line. Brackets give the direction of the field that is absorbed. Only the main shares of the kinetic energy are given.", "The values leave out spin–orbit coupling.", "The remaining notes are on the crystal's structure and ground state.", "With spin–orbit coupling a gap in r²SCAN is usually too narrow, so it needn't be nearer the real one than the gap without."], "caution": "Some of these results are doubtful; see the notes after them.", "values": {"infrared_active_lines": 20, "strongest_line_cm-1": 208, "its_intensity_km_per_mol": 2699, "total_intensity_km_per_mol": 10336, "highest_polar_longitudinal_frequency_cm-1": 533, "lines": [{"frequency_cm-1": 19, "symmetry": "Eu (⊥ c)", "relative_intensity": 26, "raman_active": false, "kinetic_energy": "O 61%, Bi 23%, La 16%", "motion": "stretches Bi–O"}, {"frequency_cm-1": 56, "symmetry": "Au (∥ c)", "relative_intensity": 0, "raman_active": false, "kinetic_energy": "O 47%, La 31%, Bi 21%"}, {"frequency_cm-1": 68, "symmetry": "Eu (⊥ c)", "relative_intensity": 3, "raman_active": false, "kinetic_energy": "Bi 55%, La 30%"}, {"frequency_cm-1": 70, "symmetry": "Au (∥ c)", "relative_intensity": 2, "raman_active": false, "kinetic_energy": "Bi 42%, La 32%, O 27%"}, {"frequency_cm-1": 80, "symmetry": "Eu (⊥ c)", "relative_intensity": 8, "raman_active": false, "kinetic_energy": "La 56%, Bi 24%, O 20%"}, {"frequency_cm-1": 103, "symmetry": "Ag", "relative_intensity": null, "raman_active": true, "kinetic_energy": "La 97%"}, {"frequency_cm-1": 106, "symmetry": "Au (∥ c)", "relative_intensity": 7, "raman_active": false, "kinetic_energy": "Bi 49%, La 28%, O 23%"}, {"frequency_cm-1": 116, "symmetry": "Eg", "relative_intensity": null, "raman_active": true, "kinetic_energy": "La 98%"}, {"frequency_cm-1": 117, "symmetry": "Au (∥ c)", "relative_intensity": 0, "raman_active": false, "kinetic_energy": "La 60%, Bi 38%"}, {"frequency_cm-1": 126, "symmetry": "Ag", "relative_intensity": null, "raman_active": true, "kinetic_energy": "La 99%"}, {"frequency_cm-1": 142, "symmetry": "Eg", "relative_intensity": null, "raman_active": true, "kinetic_energy": "La 95%"}, {"frequency_cm-1": 145, "symmetry": "Eu (⊥ c)", "relative_intensity": 0, "raman_active": false, "kinetic_energy": "La 45%, Bi 43%"}, {"frequency_cm-1": 174, "symmetry": "Eu (⊥ c)", "relative_intensity": 2, "raman_active": false, "kinetic_energy": "La 61%, Bi 20%, O 19%"}, {"frequency_cm-1": 181, "symmetry": "Ag", "relative_intensity": null, "raman_active": true, "kinetic_energy": "La 96%"}, {"frequency_cm-1": 192, "symmetry": "Au (∥ c)", "relative_intensity": 11, "raman_active": false, "kinetic_energy": "La 50%, O 36%"}, {"frequency_cm-1": 197, "symmetry": "Eg", "relative_intensity": null, "raman_active": true, "kinetic_energy": "La 89%"}, {"frequency_cm-1": 208, "symmetry": "Eu (⊥ c)", "relative_intensity": 100, "raman_active": false, "kinetic_energy": "O 84%", "motion": "stretches La–O"}, {"frequency_cm-1": 225, "symmetry": "Eg", "relative_intensity": null, "raman_active": true, "kinetic_energy": "O 88%"}, {"frequency_cm-1": 226, "symmetry": "Au (∥ c)", "relative_intensity": 28, "raman_active": false, "kinetic_energy": "O 69%, La 27%"}, {"frequency_cm-1": 240, "symmetry": "Ag", "relative_intensity": null, "raman_active": true, "kinetic_energy": "O 99%", "motion": "stretches La–O"}, {"frequency_cm-1": 263, "symmetry": "Au (∥ c)", "relative_intensity": 43, "raman_active": false, "kinetic_energy": "O 93%", "motion": "stretches La–O"}, {"frequency_cm-1": 268, "symmetry": "Eu (⊥ c)", "relative_intensity": 80, "raman_active": false, "kinetic_energy": "O 88%", "motion": "stretches La–O"}, {"frequency_cm-1": 279, "symmetry": "Eu (⊥ c)", "relative_intensity": 35, "raman_active": false, "kinetic_energy": "O 94%", "motion": "stretches La–O"}, {"frequency_cm-1": 281, "symmetry": "Eg", "relative_intensity": null, "raman_active": true, "kinetic_energy": "O 97%", "motion": "stretches La–O"}, {"frequency_cm-1": 286, "symmetry": "Au (∥ c)", "relative_intensity": 12, "raman_active": false, "kinetic_energy": "O 96%", "motion": "stretches La–O"}, {"frequency_cm-1": 291, "symmetry": "Ag", "relative_intensity": null, "raman_active": true, "kinetic_energy": "O 98%", "motion": "stretches La–O"}, {"frequency_cm-1": 292, "symmetry": "Eg", "relative_intensity": null, "raman_active": true, "kinetic_energy": "O 99%", "motion": "stretches La–O"}, {"frequency_cm-1": 296, "symmetry": "Ag", "relative_intensity": null, "raman_active": true, "kinetic_energy": "O 98%", "motion": "stretches La–O"}, {"frequency_cm-1": 303, "symmetry": "Eu (⊥ c)", "relative_intensity": 4, "raman_active": false, "kinetic_energy": "O 95%", "motion": "stretches La–O"}, {"frequency_cm-1": 316, "symmetry": "Ag", "relative_intensity": null, "raman_active": true, "kinetic_energy": "O 100%", "motion": "stretches La–O"}, {"frequency_cm-1": 327, "symmetry": "Au (∥ c)", "relative_intensity": 11, "raman_active": false, "kinetic_energy": "O 97%", "motion": "stretches La–O"}, {"frequency_cm-1": 343, "symmetry": "Eg", "relative_intensity": null, "raman_active": true, "kinetic_energy": "O 99%", "motion": "stretches La–O"}, {"frequency_cm-1": 389, "symmetry": "Eg", "relative_intensity": null, "raman_active": true, "kinetic_energy": "O 100%", "motion": "stretches La–O and Bi–O"}, {"frequency_cm-1": 434, "symmetry": "Au (∥ c)", "relative_intensity": 6, "raman_active": false, "kinetic_energy": "O 98%", "motion": "stretches La–O"}, {"frequency_cm-1": 481, "symmetry": "Ag", "relative_intensity": null, "raman_active": true, "kinetic_energy": "O 98%", "motion": "stretches Bi–O and La–O"}, {"frequency_cm-1": 483, "symmetry": "Eu (⊥ c)", "relative_intensity": 3, "raman_active": false, "kinetic_energy": "O 98%", "motion": "stretches La–O"}, {"frequency_cm-1": 494, "symmetry": "Eg", "relative_intensity": null, "raman_active": true, "kinetic_energy": "O 99%", "motion": "stretches La–O"}, {"frequency_cm-1": 513, "symmetry": "Ag", "relative_intensity": null, "raman_active": true, "kinetic_energy": "O 99%", "motion": "stretches Bi–O and La–O"}]}, "structure": {"cell": {"a": 10.253, "c": 11.95}, "sites": [["La", "18f", 0.0389, 0.2656, 0.2087], ["Bi", "3a", 0, 0, 0], ["Bi", "3b", 0, 0, 0.5], ["O", "18f", 0.028, 0.1879, 0.8713], ["O", "18f", 0.0287, 0.2192, 0.4045]], "relaxed_in": "r²SCAN", "starting_structure": "a calculated one from the Alexandria database"}, "ground_state": {"method": "r²SCAN", "program": "dft", "energy_above_hull_meV_per_atom": 56, "magnetic_order": "none"}, "notes_on_the_results": {"notes": ["The second strongest line, at 268 cm⁻¹, is 80% as strong as the strongest, so a small error could make them change places.", "The Born charges, as means over directions and each element's atoms, are 4.05 for La, 4.48 for Bi and −2.77 for O. A line's dipole needn't follow from the mean Born charges, since their principal values run from 3.01 to 5.71 for Bi and from −3.81 to −1.83 for O.", "The polar mode at 19 cm⁻¹ is so soft that a small error in the forces would move it far.", "The lowest vibration at Γ, at 19 cm⁻¹, is too near zero to tell whether the crystal would distort.", "The remaining notes are on the crystal's structure and ground state.", "Without spin–orbit coupling, a wide gap in r²SCAN of an oxide of Bi is typically within about 10% of the measured edge of absorption."]}, "run_times": {"this_property": ["r²SCAN DFPT Γ-point phonons, permittivity and Born charges with their ground state (20 atoms, 32 k-points, further k-points of its own for the field's response): 5.0 min on 4 vCPUs (Intel Xeon Platinum 8488C).", "r²SCAN DFPT Γ-point phonons with their ground state (20 atoms, 108 k-points): 5 s on one H100 GPU.", "Together these used 20 vCPU-minutes and 5 s of an H100."]}}